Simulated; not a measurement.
{"formula": "SmGa6", "space_group": "P4/nbm", "property": "orbital make-up of the electronic states", "method": {"name": "r²SCAN, with Löwdin's projections of the states", "program": "our DFT code", "known_error": "In our tests on 61 crystals, our DFT code and VASP agreed within 0.05 eV on a centre and 1 point on a share nine times in ten, but another choice of orbitals often changes a share by 10 to 60% of itself, and typically moves a centre by 0.1 eV, or by 0.3 for an early metal's d and 0.7 for a metal's p."}, "notes": ["Our DFT code projects the states on free atoms' orbitals, made orthogonal by Löwdin's method, and our own script averages over energy, so counts and shares are approximate.", "A shell's centre is the mean energy of the middle 80% of its filled states, over all its element's atoms, and its marks are the means around their 10% and 90% points. Its count includes its share of the bonds, so a formally empty shell has one too.", "Energies are from the Fermi level, and states are counted down to −17 eV. A shell may have gaps between its marks, so its centre is a mean and needn't be a level. Weight in a distant band can pull a mark far out, and the centre too.", "Densities of states are of both spins, and are converged to about 5%, except beside narrow peaks and in dips. Those at the Fermi level are averaged over about 0.1 eV, so beside a steep edge they take in its tail.", "The rest of the states lies in shells that aren't named, such as most elements' outer s, or in no orbital, as between the atoms. Most metals' empty p shells aren't projected on, so their neighbours' counts and shares take in part of that weight.", "The d shell of Sm is wide enough to take in part of the neighbours' states, so its weight in the filled states and at the Fermi level can be too high.", "The remaining notes are on the crystal's structure and ground state.", "Sm is calculated as trivalent, with its 4f electrons held in the core, so their moment and levels are left out. Its PAW file is pslibrary's, regenerated with an added f projector that was set by agreement with VASP."], "structure": {"origin_choice": 2, "cell": {"a": 5.973, "c": 7.562}, "sites": [["Sm", "2c", 0.75, 0.25, 0], ["Ga", "4g", 0.25, 0.25, 0.161], ["Ga", "8m", 0.0528, 0.9472, 0.3473]], "relaxed_in": "r²SCAN", "starting_structure": "a calculated one from the Materials Project"}, "values": {"filled_shells": {"Sm 5d": {"electrons_per_atom": 2.3, "centre_eV": -2.56, "lower_mark_eV": -7.3, "upper_mark_eV": -0.5}, "Ga 4s": {"electrons_per_atom": 1.0, "centre_eV": -6.64, "lower_mark_eV": -10.2, "upper_mark_eV": -2.3}, "Ga 4p": {"electrons_per_atom": 2.0, "centre_eV": -3.83, "lower_mark_eV": -8.8, "upper_mark_eV": -1.1}}, "states_at_the_fermi_level_per_eV_per_atom": 0.12, "mean_states_per_eV_per_atom_in_ranges_from_the_fermi_level": {"−1.5 to 0 eV": 0.32, "−0.3 to 0 eV": 0.12, "0 to 0.3 eV": 0.13, "0 to 1.5 eV": 0.34}, "shares_at_the_fermi_level_percent": {"Ga 4p": 51, "Sm 5d": 28, "Ga 4s": 18, "the rest": 3}, "states_at_the_fermi_level_per_eV_per_atom_of_its_element": {"Sm 5d": 0.23, "Ga 4s": 0.025, "Ga 4p": 0.07}}, "ground_state": {"method": "r²SCAN", "program": "our DFT code", "energy_above_hull_meV_per_atom": 0, "magnetic_order_without_4f_moments": "none"}, "notes_on_the_results": {"notes": ["Within 1.5 eV of the Fermi level the density of states, per eV and atom and averaged over about 0.1 eV, is highest (0.65) at +1.30 eV. Within 1.5 eV of the Fermi level it is lowest (0.11) at −0.05 eV."]}, "run_times": {"this_property": ["Our DFT code, r²SCAN single point with density of states (14 atoms, 180 k-points, 1,089-point k-mesh for the density of states): 25 s on 16 vCPUs (AMD EPYC)."]}}